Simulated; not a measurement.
{"formula": "ScPt2B", "space_group": "P6_222", "property": "Bader charges", "method": {"name": "r²SCAN, with Bader's analysis of the density", "program": "our DFT code", "known_error": "In our tests on over 100 crystals, our DFT code's and VASP's mean charges of an element differed by 0.01 e in the median, and by about 0.3 e at most, in perchlorates, where our DFT code's match a calculation with all the electrons."}, "notes": ["A Bader charge is not an oxidation state: in a salt it's usually smaller, and in an alloy it also counts how the atoms share the space.", "Our own script averages the atoms' charges, and gives any maximum of the density on a bond between two like atoms of a non-metal or metalloid to those atoms.", "Electrons between the atoms, as in an electride, count as an atom's unless the density has a maximum there.", "The values leave out spin–orbit coupling."], "values": {"mean_charges_e": {"Sc": 1.75, "Pt": -1.08, "B": 0.42}, "mean_basin_volumes_Å3": {"Sc": 10.6, "Pt": 21.6, "B": 6.5}}, "structure": {"cell": {"a": 5.135, "c": 7.914}, "sites": [["Sc", "3c", 0.5, 0, 0], ["Pt", "6i", 0.1515, 0.303, 0], ["B", "3d", 0.5, 0, 0.5]], "relaxed_in": "r²SCAN", "starting_structure": "a calculated one, made by putting other elements into a structure from the Materials Project or the Crystallography Open Database and relaxing it with the learned potential PET-OMat"}, "ground_state": {"method": "r²SCAN", "program": "our DFT code", "energy_above_hull_meV_per_atom": 10, "magnetic_order": "none"}, "notes_on_the_results": {"notes": ["The remaining notes are on the crystal's structure and ground state.", "Spin–orbit coupling takes the ground state's density of states at the Fermi level from 0.16 to 0.09 per eV per atom."]}, "run_times": {"this_property": ["Our DFT code, r²SCAN single point with Bader charges (12 atoms, 700 k-points): 49 s on 4 vCPUs (AMD EPYC)."]}}